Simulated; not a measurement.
{"formula": "Zn4CoO5", "space_group": "P3m1", "property": "piezoelectric response", "method": {"name": "r²SCAN+U (U = 2.3 eV on Co), from the Berry phases and stresses of strained cells, the Born charges and the vibrations at Γ, at 0 K, with those charges from Berry phases, and with the electronic permittivity in PBEsol+U (U = 3.32 eV on Co), in its magnetic order and averaged over that order's domains", "program": "dft", "known_error": "In our tests of r²SCAN on three crystals like wurtzite, d₃₃ was 2 to 20% from the measured one, and a soft crystal's coefficients, or those whose electrons' and atoms' parts largely cancel, can be much further off; none of those tests was on a magnet."}, "notes": ["The coefficients are the independent ones of one structural domain, in Voigt's notation, with x along a and y in the plane of a and b. e is for a held strain, and d for a free crystal. Both change sign in the inverted crystal.", "The remaining notes are on the crystal's structure and ground state.", "A non-collinear magnetic order, of which none was calculated, may be lower.", "In our tests on oxides, the gap in r²SCAN with a U missed measured ones by 0.5 eV on average, and was about as often too wide as too narrow.", "r²SCAN+U can choose the wrong magnetic order, or give one to a crystal that really has none."], "caution": "Some of these results are doubtful; see the notes after them.", "structure": {"cell": {"a": 3.238, "c": 26.08}, "sites": [["Zn", "1a", 0, 0, 0], ["Zn", "1a", 0, 0, 0.2006], ["Zn", "1a", 0, 0, 0.4012], ["Zn", "1a", 0, 0, 0.6008], ["Zn", "1a", 0, 0, 0.8004], ["Zn", "1b", "1/3", "2/3", 0.501], ["Zn", "1b", "1/3", "2/3", 0.7006], ["Zn", "1b", "1/3", "2/3", 0.9002], ["Co", "1b", "1/3", "2/3", 0.1001], ["Co", "1b", "1/3", "2/3", 0.3008], ["O", "1a", 0, 0, 0.0757], ["O", "1a", 0, 0, 0.2764], ["O", "1a", 0, 0, 0.4772], ["O", "1a", 0, 0, 0.6767], ["O", "1a", 0, 0, 0.8763], ["O", "1b", "1/3", "2/3", 0.1767], ["O", "1b", "1/3", "2/3", 0.3774], ["O", "1b", "1/3", "2/3", 0.577], ["O", "1b", "1/3", "2/3", 0.7765], ["O", "1b", "1/3", "2/3", 0.9761]], "relaxed_in": "r²SCAN+U (U = 2.3 eV on Co)", "starting_structure": "a calculated one from the Materials Project"}, "values": {"largest_longitudinal_e_C_per_m2": 1.2, "largest_longitudinal_d_pC_per_N": 11.4, "largest_shear_d_pC_per_N": 16.3, "size_of_hydrostatic_d_pC_per_N": 0.1, "largest_longitudinal_g_mV_m_per_N": 103, "largest_thickness_coupling_k2_percent": 6.8, "largest_shear_thickness_coupling_k2_percent": 12.7, "largest_clamped_film_e31f_C_per_m2": 1.22, "largest_harvesting_figure_GPa": 15.2, "e_C_per_m2": {"e15": -0.46, "e22": 0.05, "e31": -0.59, "e33": 1.2}, "d_pC_per_N": {"d15": -12.8, "d22": 0.8, "d31": -5.6, "d33": 11.4}, "elastic_constants_GPa": {"C11": 207, "C12": 129, "C13": 114, "C33": 218, "C44": 35.9, "C14": -0.9}}, "ground_state": {"method": "r²SCAN+U", "program": "dft", "energy_above_hull_meV_per_atom": 2, "magnetic_order": "antiferromagnetic"}, "notes_on_the_results": {"notes": ["Perturbation theory here doesn't take r²SCAN with spin, so the electronic permittivity, on which k² and g rest in part, is PBEsol+U's. HSE06 gave no electronic permittivity. One of its runs stopped before its end. So PBEsol stood in for HSE06, with a U of 3.32 eV on Co. In our tests PBEsol+U's value was 8 to 34% above HSE06's in seven magnets, and 81% in one with a narrow gap, so it doesn't compare well with another crystal's in HSE06.", "The longitudinal e is largest in size along c, at +1.20 C/m². Of that, −0.71 comes from the electrons with the atoms held, and +1.91 from the atoms' shifts, which follow the vibration at 383 cm⁻¹ (79% O and 14% Zn, by kinetic energy).", "A plate's most nearly longitudinal thickness vibration has a coupling k² of up to 6.8%, with the plate's normal along c. Along it, the static permittivity with the cell held is 10.3, and the stiffness against stretching is 218 GPa. A shear thickness vibration's k² is up to 12.7%, with the normal along (x, y, z) = (0.00, −0.54, 0.84). Its motion is along (x, y, z) = (0.00, 0.88, 0.48), with an e of 0.77 C/m² in size and a stiffness at zero field of 46.1 GPa. The static permittivity along that normal is 10.1.", "In a film that its substrate holds in the plane, the transverse coefficient e₃₁,f, which is the charge on its faces for a stretch in the plane, is up to 1.22 C/m² in size, with the film's normal along c. With that normal, e₃₁,f is −1.21 C/m² for any stretch in the plane. Of the −1.21, +0.74 comes from the electrons with the atoms held, and −1.95 from the atoms' shifts, which follow the vibration at 383 cm⁻¹ (79% O and 14% Zn, by kinetic energy). The harvesting figure e₃₁,f²/ε is up to 15.2 GPa, with the normal along c, where the film's relative permittivity is 11.0.", "In size, the largest longitudinal d is 11.4 pC/N, along c. The largest voltage coefficient g of a plate with electrodes on its faces, which is d over the free crystal's permittivity, both along its normal, is 103 mV m/N, along c. The largest shear coefficient of any cut is 16.3 pC/N in size, with the field along (x, y, z) = (0.00, −0.52, 0.85), and the shear in a plane that contains the field. The hydrostatic coefficient, which is the polarisation that an equal pressure on all sides gives, is 0.1 pC/N in size. For a field along the polar axis, in whichever sense gives the larger result, the least of the three principal strain coefficients is −5.7 pC/N.", "A comparison in PBEsol, with a U of 3.32 eV on Co, on the crystal relaxed again, gave no result. This cell's response would need more memory than we allow. That relaxation, and any run in PBEsol with phonons or Berry phases, count in this record's times, but not in its values.", "The remaining notes are on the crystal's structure and ground state.", "In its magnetic order, a distortion shifts atoms by up to 0.01 Å, which is averaged out in the structure that is given."]}, "run_times": {"this_property": ["r²SCAN+U finite-difference Γ-point phonons with their ground state (80 atoms, 24 k-points, spin-polarised): 3.2 h on 16 vCPUs (AMD EPYC).", "r²SCAN+U single point with Berry-phase polarisation, 130 runs (80 atoms, spin-polarised): from 2.2 min (60 k-points) to 11 min (84 k-points) on 16 vCPUs (AMD EPYC), summing to 16 h.", "HSE06 single point, unfinished (80 atoms, 12 k-points, spin-polarised): 20 h on 16 vCPUs (AMD EPYC).", "PBEsol+U single point, 5 runs (80 atoms, spin-polarised): from 28 s (12 k-points) to 2.8 min (96 k-points) on 16 vCPUs (AMD EPYC), summing to 7.1 min.", "PBEsol+U search for the lowest filling of the orbitals (80 atoms, 9 k-points, spin-polarised, light settings): 4.9 min on 16 vCPUs (AMD EPYC).", "PBEsol+U single point with band energies, 4 runs (80 atoms, 40 k-points, spin-polarised): from 2.0 min (bands at 15 k-points) to 4.4 min (bands at 62 k-points) on 16 vCPUs (AMD EPYC), summing to 11 min.", "PBEsol+U DFPT permittivity and Born charges with their ground state (80 atoms, 40 k-points, spin-polarised): 3.0 h on 32 vCPUs (Intel Xeon).", "PBEsol+U relaxation (80 atoms, 24 k-points, spin-polarised, 5 steps): 2.1 min on 16 vCPUs (AMD EPYC).", "PBEsol+U DFPT Γ-point phonons, permittivity and Born charges with their ground state, out of memory (80 atoms, 40 k-points, spin-polarised): 19 min on 16 vCPUs (AMD EPYC).", "Together these used 736 vCPU-hours."]}}